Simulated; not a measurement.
{"formula": "Hf4SnGeN2", "space_group": "P-6m2", "property": "Mössbauer parameters", "of": {"nucleus": "119Sn"}, "method": {"name": "r²SCAN", "program": "dft", "known_error": "In our tests its isomer shifts missed 27 measured ones by 0.12 mm/s on average, and its splittings were typically a quarter off, and too large for tin(II)."}, "notes": ["The parameters are for atoms at rest. Velocities are for the γ ray of 23.87 keV. The splitting has the sign of eQVzz, for the excited level's tabulated quadrupole moment Q of −132 mb (Stone, IAEA, INDC(NDS)-0833, 2021).", "The isomer shift is against CaSnO₃ or SnO₂, from the density at the nucleus by a straight line that is fitted to the measured shifts of 27 sites. How well it ranks similar crystals hasn't been tested.", "Spin–orbit coupling is left out, which can move the gradients at and beside Hf and Sn. In our tests it moved some heavy elements' by next to nothing, and Bi's in Bi₂Se₃ by over half."], "structure": {"cell": {"a": 3.249, "c": 13.904}, "sites": [["Hf", "2g", 0, 0, 0.3498], ["Hf", "2h", "1/3", "2/3", 0.1704], ["Sn", "1a", 0, 0, 0], ["Ge", "1d", "1/3", "2/3", 0.5], ["N", "2i", "2/3", "1/3", 0.261]], "relaxed_in": "r²SCAN", "starting_structure": "a calculated one from the Open Quantum Materials Database"}, "values": {"sites": {"Sn": {"isomer_shift_mm_per_s": 1.94, "quadrupole_splitting_mm_per_s": 1.91, "Vzz_1e21_V_per_m2": -23.1, "asymmetry": 0, "Vzz_axis": "along c"}}}, "ground_state": {"method": "r²SCAN", "program": "dft", "energy_above_hull_meV_per_atom": 127, "magnetic_order": "none"}, "notes_on_the_results": {"notes": ["By Löwdin's projections, Sn's valence shell holds 1.35 s and 2.83 p electrons, of which the p orbital along the axis of Vzz holds 1.16 electrons, and the two across it 0.83 each on average. These counts move charge from anions to cations, so they compare only between sites with like neighbours, and to about 0.03 electron. In our tests such counts followed large changes of a gradient, but not always those of about 10%. In a few test crystals an s electron was worth about +3.6 mm/s of shift, and a p electron −0.4."]}, "run_times": {"this_property": ["r²SCAN single point with electric field gradients (8 atoms, 3,750 k-points): 33 s on 16 vCPUs (AMD EPYC).", "r²SCAN single point with electric field gradients (8 atoms, 2,000 k-points): 60 s on 4 vCPUs (AMD EPYC).", "r²SCAN single point (8 atoms, 900 k-points): 31 s on 4 vCPUs (AMD EPYC).", "Together these used 15 vCPU-minutes."]}}